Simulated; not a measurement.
{"formula": "AuInCr4S8", "space_group": "F-43m", "property": "lattice thermal conductivity", "of": {"temperature_K": 300}, "method": {"name": "the phonons' Boltzmann equation with three-phonon, four-phonon and isotope scattering but none by spins, and wave-like tunnelling between branches, on forces from r²SCAN", "program": "The DFT code, phono3py 4.13 and FourPhonon 1.3, with our own scripts for the force constants", "known_error": "In our test of r²SCAN near 300 K on 44 crystals that are bonded in three dimensions, it lay typically 13% above single crystals' measured values and 50% above polycrystals', and one in ten was off by a factor of 2. None of those was a metal or a magnet, or held hydrogen."}, "notes": ["The crystal is taken as perfectly ordered, and any mixing of its elements on one kind of site, as in a solid solution, would usually lower the conductivity, and greatly if their masses differ widely.", "The conductivity is a mean over directions, for the perfect lattice as it is at 0 K, whether or not that survives to this temperature.", "The forces are those of the ferromagnetic state that was calculated, at 0 K. Heat that the spins carry is left out, and so is their scattering of phonons. That scattering would lower the lattice's part, above all where the spins are disordered. In our test at 300 K, MnF₂, MnO and MnTe, and NiO and Fe₂O₃ with a U, came out at 0.7 to 1.4 times their measured conductivities, but Cr₂O₃ at 3.4 times.", "The strongest bonds set the cubic forces' share, which says little of a loosely held atom.", "The carriers' medians are weighted by the heat that each mode carries, and that of the free path needn't be the product of the other two. These medians follow whichever modes still carry the heat, so more scattering can raise them.", "Branches are counted from the lowest at each wavevector.", "The phonons' mesh has 729 wavevectors, and a listed mode's share of the heat is that of all its equivalent wavevectors together. The modes nearest Γ also stand for the longer waves that the mesh misses, so their shares, and those of the lowest frequencies, depend on the mesh.", "Tunnelling between branches is in the conductivity, and is left out of the shares of the heat and of the medians.", "The heat capacity and the diffusivity too are the vibrations' alone.", "Wavevectors q are in the reciprocal axes of the conventional cell.", "The values leave out spin–orbit coupling.", "The remaining notes are on the crystal's structure and ground state.", "r²SCAN can choose the wrong magnetic order, or give one to a crystal that really has none."], "caution": "Some of these results are doubtful; see the notes after them.", "structure": {"cell": {"a": 10.216}, "sites": [["Au", "4a", 0, 0, 0], ["In", "4c", 0.25, 0.25, 0.25], ["Cr", "16e", 0.6288, 0.6288, 0.6288], ["S", "16e", 0.3891, 0.3891, 0.3891], ["S", "16e", 0.8614, 0.8614, 0.8614]], "relaxed_in": "r²SCAN", "starting_structure": "a guess, made by putting other elements into another crystal's structure, and relaxing or resizing it with learned potentials"}, "values": {"conductivity_W_per_m_K": 3.3, "isotopically_pure_conductivity_W_per_m_K": 3.4, "conductivity_in_100_nm_grains_W_per_m_K": 2.4, "frequency_below_which_heat_is_carried_in_100_nm_grains_cm-1": {"50%": 134, "90%": 209}, "percent_of_heat_by_the_lowest_three_branches_in_100_nm_grains": 18, "lattice_thermal_diffusivity_mm2_per_s": 1.7, "isochoric_heat_capacity_MJ_per_m3_K": 1.93, "heat_carriers": {"median_free_path_nm": 11, "median_speed_km_per_s": 2.1, "median_lifetime_ps": 6.1, "percent_of_heat_capacity_that_carries_half_the_heat": 3.1}, "frequency_below_which_heat_is_carried_cm-1": {"50%": 85, "90%": 198}, "percent_of_heat_by_frequency_cm-1": {"0 to 25": 30, "25 to 50": 9, "50 to 75": 3, "75 to 100": 10, "100 to 125": 6, "125 to 150": 17, "150 to 175": 6, "175 to 200": 10, "200 to 225": 5, "over 225": 5}, "percent_of_heat_by_branch": {"1": 20, "2": 16, "3": 3, "4": 5, "5": 5, "6": 6, "7 to 42": 46}, "modes_that_carry_the_most_heat": [{"branch": 2, "at": "q = (1/9, 1/9, 1/9)", "equivalent_wavevectors": 8, "frequency_cm-1": 16, "speed_km_per_s": 2.4, "lifetime_ps": 160, "percent_of_heat": 9.8}, {"branch": 1, "at": "q = (1/9, 1/9, 1/9)", "equivalent_wavevectors": 8, "frequency_cm-1": 16, "speed_km_per_s": 2.4, "lifetime_ps": 160, "percent_of_heat": 9.8}, {"branch": 2, "at": "q = (2/9, 0, 0)", "equivalent_wavevectors": 6, "frequency_cm-1": 21, "speed_km_per_s": 2.6, "lifetime_ps": 84, "percent_of_heat": 4.0}, {"branch": 1, "at": "q = (2/9, 0, 0)", "equivalent_wavevectors": 6, "frequency_cm-1": 21, "speed_km_per_s": 2.6, "lifetime_ps": 84, "percent_of_heat": 4.0}, {"branch": 1, "at": "q = (2/9, 2/9, 0)", "equivalent_wavevectors": 12, "frequency_cm-1": 24, "speed_km_per_s": 2.2, "lifetime_ps": 38, "percent_of_heat": 2.2}, {"branch": 1, "at": "q = (1/3, 1/9, 1/9)", "equivalent_wavevectors": 24, "frequency_cm-1": 30, "speed_km_per_s": 2.1, "lifetime_ps": 20, "percent_of_heat": 1.9}, {"branch": 6, "at": "q = (1/3, 1/9, 1/9)", "equivalent_wavevectors": 24, "frequency_cm-1": 78, "speed_km_per_s": 4.1, "lifetime_ps": 5.1, "percent_of_heat": 1.5}, {"branch": 3, "at": "q = (1/9, 1/9, 1/9)", "equivalent_wavevectors": 8, "frequency_cm-1": 33, "speed_km_per_s": 4.3, "lifetime_ps": 6.8, "percent_of_heat": 1.3}], "heat_capacity_weighted_anharmonic_linewidth_percent_of_frequency": 1.5, "cubic_forces_at_classical_thermal_displacements_percent_of_harmonic": 16, "four_phonon_percent_of_heat_carrying_phonons_scattering": 12, "tunnelling_percent_of_conductivity": 6}, "ground_state": {"method": "r²SCAN", "program": "dft", "energy_above_hull_meV_per_atom": 0, "magnetic_order": "ferromagnetic"}, "notes_on_the_results": {"notes": ["The force constants were fitted to the forces in 56 randomly displaced supercells, without the long-range forces of Born charges, which couldn't be calculated.", "The conductivity would be 17% higher without four-phonon scattering, and 1% lower in the relaxation-time approximation.", "Our own correction for the longest sound waves, which phono3py's mesh samples poorly, gives 11% of the conductivity.", "The grains' walls are taken to scatter every phonon. The conductivity in grains includes 0.20 W/(m K) of tunnelling, which was calculated again with the walls' scattering added to the modes' widths.", "Tunnelling isn't calculated again for the mean values without four-phonon scattering and with one isotope of each element, but is held at 0.21 W/(m K).", "By the fitted force constants, the lowest optical mode at Γ is 58 cm⁻¹, with 72% of its kinetic energy on Au and 12% on S; and the lowest mode of the waves that double the cell, at L, is 43 cm⁻¹, moving the atoms mostly across the wavevector, with 86% of its kinetic energy on Au. A mode can be low because its atoms are heavy, so these shares needn't show which atom is held most loosely.", "A separate calculation of its harmonic spectrum, by frozen waves, found no imaginary mode at its own wavevectors.", "The remaining notes are on the crystal's structure and ground state.", "The gap depends on the magnetic order: on the k-points of the final runs in r²SCAN, an order with opposed spins at +5.5 meV per Cr has a gap about 0.8 eV wider than the given order's.", "Without a U, the gap in r²SCAN of a compound with moments on an open d shell can be several times too narrow."]}, "run_times": {"this_property": ["Drawing of randomly displaced supercells: 1 s on 4 vCPUs (AMD EPYC).", "r²SCAN single point, 60 runs (spin-polarised): from 28 s (42 atoms, 24 k-points) to 3.0 min (70 atoms, 50 k-points) on 16 vCPUs, summing to 60 min.", "PBEsol+U single point, 13 runs (14 atoms, spin-polarised): from 8 s (3×3×3 k-mesh, light settings) to 36 s (4×4×4 k-mesh) on 4 vCPUs (AMD EPYC), summing to 4.4 min.", "PBEsol+U search for the lowest filling of the orbitals, 2 runs (14 atoms, 2×2×2 k-mesh, spin-polarised, light settings): 5 s each on 4 vCPUs (AMD EPYC).", "PBEsol+U relaxation (14 atoms, 4×4×4 k-mesh, spin-polarised, 5 steps): 25 s on 4 vCPUs (AMD EPYC).", "PBEsol+U single point with band energies, 3 runs (14 atoms, 6×6×6 k-mesh, spin-polarised): from 18 s (bands at 2 k-points) to 36 s (bands at 32 k-points) on 4 vCPUs (AMD EPYC), summing to 74 s.", "phono3py and FourPhonon, phonon Boltzmann transport with three-phonon scattering and randomly sampled four-phonon processes, after a fit of force constants to given forces (14 atoms, 729 three-phonon q-points): 2.1 min on 16 vCPUs (AMD EPYC).", "Together these used 17 vCPU-hours."]}}